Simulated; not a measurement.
{"title": "First ligand exchange, on hydroxylated α-Al₂O₃(0001), with 15.3 bridging OH per nm²: Ru(EtCp)(dmpd) binds at O–H and loses dmpd as Hdmpd", "sort": "first ligand exchange", "process": "Steps of this sort occur in a precursor's half-cycle of atomic layer deposition. These molecules and this surface are one of many combinations that were calculated for comparison, and need not be a working process.", "equation": "O–H* + Ru(EtCp)(dmpd) → O–Ru(EtCp)* + Hdmpd", "notation": "A star marks what is bound to the surface. EtCp is ethylcyclopentadienyl and dmpd is 2,4-dimethylpentadienyl.", "surface": "hydroxylated α-Al₂O₃(0001), with 15.3 bridging OH per nm²", "molecules": ["Ru(EtCp)(dmpd), (2,4-dimethylpentadienyl)(ethylcyclopentadienyl)ruthenium (DER)", "Hdmpd, 2,4-dimethyl-1,3-pentadiene"], "series": [{"series": "on several surfaces: Ru(EtCp)(dmpd) binds at X–H and loses dmpd as Hdmpd", "what_changes": "the surface", "here": "hydroxylated α-Al₂O₃(0001), with 15.3 bridging OH per nm²"}], "method": {"slab": "The slab was cut from the bulk crystal, with 4 Al–O₃–Al layers, of which the lowest is held. Each outer Al was replaced by three H. Its back is bare and relaxed. The cell has r²SCAN+rVV10's own lattice constants. For this record DFT relaxed all but the 35 held atoms of the slab's 154 (Al₄₉H₂₁O₈₄), in a periodic cell of 12.58 by 12.58 Å at 120° (1.37 nm²) that is 27.5 Å high.", "dft": "Plane-wave PAW DFT in our DFT code, with a cutoff of 540 eV (around which the plane waves fade out), the Γ point alone, Gaussian smearing of 0.01 eV and a dipole correction. Each gas is one molecule in a box, at the same cutoff. Structures were converged on r²SCAN+rVV10's own forces, to 0.03 eV/Å unless a doubt says otherwise, by our optimiser, in which a learned potential only chooses the next point. Each energy is then a single point with a search for lower electronic states, magnetic ones included. The values in HSE06-D3(BJ), rev-vdW-DF2, RPBE and ωB97M-V are such single points on r²SCAN+rVV10's structures, and not those methods' own minima or saddles. RPBE has no dispersion term, so can put a state that dispersion binds, as it does a large adsorbed molecule, far too high.", "search": "Paths were searched with the potential PET-MAD (PET-MAD-S 1.6, learned from r²SCAN without spin), with D3(BJ) added. From 28 choices of reacting atoms it relaxed 213 poses with the bonds half made, tried to climb from 32 of them to saddles, and drove the bonds from 20 other starts, and found 38 paths, repeats included. The choices were of these sorts: at an OH bonded to two Al, with that group's own hydrogen; at an OH bonded to two Al, with the proton of a neighbour, an OH bonded to two Al; at an OH bonded to two Al, with that group's own hydrogen, from a start that also touches an OH bonded to two Al. A second learned potential made 189 further searches for saddles and relaxed 200 poses of the adsorbed gas. The path that is given began as the second potential's proposal. 7 of the lowest paths were then tried in DFT. The record gives one that runs downhill from the gas if there is one, and otherwise the lowest, preferring those without side reactions. Each saddle has a negative curvature in DFT, and was followed down on both sides. A lower path, or another reaction altogether, may exist. Any barrier between the gas and the path's start wasn't searched for in DFT.", "warnings": "The optimiser's points go through the program's interface for dynamics, which can warn of a trajectory's energy whenever the search jumps to an unrelated structure. A real change of electronic state at a given structure shows against its single point, and is then listed as a doubt."}, "known_errors": ["This sort of step missed our check against measurements. Against 4 measured apparent activation energies, of silanes with silica's OH and of water with Al–CH₃, with zero-point terms added, r²SCAN+rVV10 was off by 0.27 eV on average (31% of their mean size), and too low in 2. On the same structures the error was 0.26 eV (30%) in HSE06-D3(BJ), 0.28 eV (33%) in rev-vdW-DF2, 0.48 eV (56%) in RPBE. Of 5 differences over 0.3 eV between those cases, r²SCAN+rVV10 had the right sign in 3, and was off by 0.45 eV (55%) on average. One reference was measured in supercritical CO₂, and one is our slope through two measured rates. No barrier of a metal precursor, or on a nitride, was checked. As a rough test of energies, one molecule's ligand exchanges in r²SCAN+rVV10 released this share of a whole cycle's measured heat, which includes the film's condensation: 72% for Al₂O₃.", "In 97 random steps of this kind, searched with one potential, a second search with twice the tries found a path more than 0.1 eV lower, or one with no barrier, in 16, where barriers averaged 0.9 eV. Three slower ones hadn't ended, and neither search can find a mechanism that wasn't among its routes.", "On our structures, mostly of non-metals, VASP's single points repeated 133 of r²SCAN+rVV10's barriers to 0.008 eV on average (1% of their mean size), and 159 reaction energies to 0.012 eV (1%). A finer k-mesh moved such values by under 0.01 eV on average (under 1%), and by 0.17 eV at most.", "Energies are electronic ones, extrapolated to no smearing, with no zero-point, thermal or entropy terms and no spin–orbit coupling. They hold for this slab and coverage, and the slab's size wasn't varied for this case."], "doubts": ["Some of these results are doubtful; see the notes after them."], "reacting_bonds": {"site_and_mechanism": "at an OH bonded to two Al, with that group's own hydrogen", "bonds_to_form": ["H135–C172", "Ru155–O114"], "bonds_to_break": ["O114–H135"], "bonds_free_to_break_or_stay": ["Ru155–C172", "Ru155–C173", "Ru155–C175", "Ru155–C176", "Ru155–C178"]}, "outcome": "One saddle was found on the path.", "values": [{"quantity": "barrier, for a part of the step", "definition": "The energy of the saddle less that of the adsorbed complex. The path itself starts 0.06 eV above the latter, and no barrier between those two was calculated.", "eV": null}, {"quantity": "saddle's energy from the gas, for a part of the step", "definition": "The energy of the saddle less that of the reactants apart. It's negative where the saddle lies below the gas's level.", "eV": null}, {"quantity": "reverse barrier, for a part of the step", "definition": "The energy of the saddle less that of the path's end.", "eV": null}, {"quantity": "largest rise", "definition": "Each method's own largest rise from one state to a later one, between the reactants and the products, among the states that it calculated. In r²SCAN+rVV10 it's from the adsorbed complex to the saddle.", "eV": null}, {"quantity": "adsorption energy", "definition": "The energy of the adsorbed complex less that of the reactants apart. It's negative where the gas binds, before it reacts. Only places near the reacting sites were searched.", "eV": {"r²SCAN+rVV10": -1.04, "HSE06-D3(BJ)": -1.17, "rev-vdW-DF2": -0.9, "RPBE": 0.3, "ωB97M-V": -1.15}, "agreement": "The slab's 4 methods with dispersion agree on the sign, and span 0.27 eV, or 26% of r²SCAN+rVV10's value. RPBE, without dispersion, has the opposite sign to r²SCAN+rVV10."}, {"quantity": "reaction energy", "definition": "The energy of the products apart less that of the reactants apart. It's negative where the step releases energy. The surface after was relaxed from this path's end, and may not be in its lowest form.", "eV": {"r²SCAN+rVV10": 0.95, "HSE06-D3(BJ)": 0.8, "rev-vdW-DF2": 1.02, "RPBE": 1.33, "ωB97M-V": 0.8}, "agreement": "The slab's 4 methods with dispersion agree on the sign, and span 0.22 eV, or 23% of r²SCAN+rVV10's value. RPBE, without dispersion, has the same sign as r²SCAN+rVV10."}, {"quantity": "reaction energy to the lowest product found", "definition": "The same equation's energy, to the lowest product of a separate search over sites and conformers, which a learned potential proposed and DFT relaxed. No path to that product was calculated. This case's series take this value. Its route or site, before it relaxed: at an OH bonded to two Al, with that group's own hydrogen, from a start that also touches an OH bonded to two Al. In it O114 is bonded to H135, Al110, Al100 and Ru155; O121 is bonded to Al107, Al100 and Ru155; Ru155 is bonded to O121, C160, C161, C162, C157, C156, O128 and O114.", "eV": {"r²SCAN+rVV10": 0.56, "HSE06-D3(BJ)": 0.41, "rev-vdW-DF2": 0.65, "RPBE": 1.09, "ωB97M-V": 0.41}, "agreement": "The slab's 4 methods with dispersion agree on the sign, and span 0.24 eV, or 43% of r²SCAN+rVV10's value. RPBE, without dispersion, has the same sign as r²SCAN+rVV10."}, {"quantity": "reaction energy before anything leaves", "definition": "The energy of the path's end less that of the reactants apart.", "eV": {"r²SCAN+rVV10": 1.19, "HSE06-D3(BJ)": 1.19, "rev-vdW-DF2": 1.32, "RPBE": 3.14, "ωB97M-V": 1.17}, "agreement": "The slab's 4 methods with dispersion agree on the sign, and span 0.15 eV, or 13% of r²SCAN+rVV10's value. RPBE, without dispersion, has the same sign as r²SCAN+rVV10."}, {"quantity": "desorption energy of what leaves", "definition": "The energy of the products apart less that of the path's end. It includes the surface's relaxation afterwards, and no barrier to it was searched for.", "eV": {"r²SCAN+rVV10": -0.25, "HSE06-D3(BJ)": -0.39, "rev-vdW-DF2": -0.3, "RPBE": -1.81, "ωB97M-V": -0.37}, "agreement": "The slab's 4 methods with dispersion agree on the sign, and span 0.14 eV, or 56% of r²SCAN+rVV10's value. RPBE, without dispersion, has the same sign as r²SCAN+rVV10."}], "notes": ["Where two minima follow each other on the path, the saddle between them wasn't located. They can differ in conformation or in bonding.", "No rate is given, since the barrier or the vibrations that were calculated don't support one."], "states": {"about": "All of these are r²SCAN+rVV10's, unless a key names another method. An atom's number is its place in the cell, and a bonded neighbour is any atom within about 1.3 times the sum of the covalent radii, which at a saddle can be a mere contact. Energies count from the surface before the step, with any arriving gas far away. An imaginary wavenumber is from DFT's curvature along a direction that the optimiser's model gave, so its size is a lower limit. Stiff vibrations are the harmonic ones above 1300 cm⁻¹, of the atoms around the reacting bonds alone. A slab's gap and edges are those of the whole thin slab at its k-points, surface states and underside included, so they aren't the material's own. Where a molecule has no bound empty level, its LUMO is a state of its box. The dipole is the whole cell's, and is positive where its positive end is on top.", "in_order": [{"state": "the surface before the step", "is": "a minimum", "lengths_Å": {"O114–H135": 0.96}, "stiff_vibrations_per_cm": [3836], "bonded_neighbours_Å": {"O114": "H135 0.96, Al110 1.83, Al100 1.94", "H135": "O114 0.96"}, "bader_charges_e": {"O114": -1.43, "H135": 0.57}, "gap_eV": {"r²SCAN+rVV10": 5.0, "HSE06-D3(BJ)": 5.69}, "band_edges_from_the_vacuum_eV": {"r²SCAN+rVV10": {"highest_filled": -5.57, "lowest_empty": -0.57}, "HSE06-D3(BJ)": {"highest_filled": -6.32, "lowest_empty": -0.63}}, "dipole_e_Å": 0.84}, {"state": "the arriving gas", "is": "a molecule of RuC₁₄H₂₀", "lengths_Å": {"Ru155–C172": 2.15, "Ru155–C173": 2.15, "Ru155–C175": 2.19, "Ru155–C176": 2.16, "Ru155–C178": 2.16}, "bonded_neighbours_Å": {"Ru155": "10 C at 2.15 to 2.25", "C172": "H180 1.08, H179 1.09, C173 1.43, Ru155 2.15", "C173": "C175 1.43, C172 1.43, C174 1.50, Ru155 2.15", "C175": "H184 1.09, C173 1.43, C176 1.43, Ru155 2.19", "C176": "C178 1.43, C175 1.43, C177 1.51, Ru155 2.16", "C178": "H188 1.08, H189 1.09, C176 1.43, Ru155 2.16"}, "bader_charges_e": {"Ru155": 0.73, "C172": -0.11, "C173": -0.08, "C175": -0.11, "C176": -0.08, "C178": -0.12}, "homo_lumo_gap_eV": {"r²SCAN+rVV10": 3.93, "HSE06-D3(BJ)": 4.75}}, {"state": "the adsorbed complex", "is": "a minimum off the path, the lowest that was found with the gas whole, which may lie at another site", "energy_eV": -1.04, "lengths_Å": {"Ru155–C172": 2.16, "Ru155–C173": 2.16, "Ru155–C175": 2.18, "Ru155–C176": 2.16, "Ru155–C178": 2.19, "H163–O128": 2.11, "H179–H139": 2.01}, "bonded_neighbours_Å": {"O128": "H151 0.97, Al109 1.81, Al100 1.91", "H139": "O118 0.96", "Ru155": "10 C at 2.16 to 2.24", "H163": "C156 1.08", "C172": "H180 1.08, H179 1.09, C173 1.43, Ru155 2.16", "C173": "C175 1.43, C172 1.43, C174 1.51, Ru155 2.16", "C175": "H184 1.09, C176 1.43, C173 1.43, Ru155 2.18", "C176": "C178 1.43, C175 1.43, C177 1.50, Ru155 2.16", "C178": "H188 1.08, H189 1.09, C176 1.43, Ru155 2.19", "H179": "C172 1.09"}, "bader_charges_e": {"O128": -1.5, "H139": 0.57, "Ru155": 0.71, "H163": 0.13, "C172": -0.14, "C173": -0.08, "C175": -0.11, "C176": -0.08, "C178": -0.15, "H179": -0.03, "sum over the atoms from the gas": 0.01}, "gap_eV": {"r²SCAN+rVV10": 3.86, "HSE06-D3(BJ)": 4.44}, "dipole_e_Å": 1.05}, {"state": "the path's start", "is": "a minimum", "energy_eV": -0.99, "lengths_Å": {"H135–C172": 2.51, "Ru155–O114": 4.39, "O114–H135": 0.96, "Ru155–C172": 2.19, "Ru155–C173": 2.16, "Ru155–C175": 2.18, "Ru155–C176": 2.15, "Ru155–C178": 2.17}}, {"state": "intermediate 1", "is": "a minimum", "energy_eV": 1.75, "lengths_Å": {"H135–C172": 1.09, "Ru155–O114": 2.68, "O114–H135": 3.6, "Ru155–C172": 3.38, "Ru155–C173": 2.3, "Ru155–C175": 2.13, "Ru155–C176": 2.23, "Ru155–C178": 2.2}}, {"state": "the saddle", "is": "a saddle", "energy_eV": 1.92, "lengths_Å": {"H135–C172": 1.09, "Ru155–O114": 2.5, "O114–H135": 4.09, "Ru155–C172": 3.92, "Ru155–C173": 3.02, "Ru155–C175": 2.35, "Ru155–C176": 2.21, "Ru155–C178": 2.2}, "angles_deg": {"O114–H135–C172": 83, "Ru155–C172–H135": 82, "H135–O114–Ru155": 68, "C172–Ru155–O114": 76, "C173–Ru155–O114": 91, "C175–Ru155–O114": 114, "C176–Ru155–O114": 113, "C178–Ru155–O114": 80}, "imaginary_wavenumber_per_cm": 47, "bonded_neighbours_Å": {"O114": "Al110 1.79, Al100 2.00", "H135": "C172 1.09", "Ru155": "8 C at 2.14 to 2.35", "C172": "H135 1.09, H179 1.10, H180 1.10, C173 1.48", "C173": "C175 1.37, C172 1.48, C174 1.49", "C175": "H184 1.09, C173 1.37, C176 1.45, Ru155 2.35", "C176": "C178 1.40, C175 1.45, C177 1.50, Ru155 2.21", "C178": "H188 1.08, H189 1.08, C176 1.40, Ru155 2.20"}, "bader_charges_e": {"O114": -1.52, "H135": 0.0, "Ru155": 0.82, "C172": -0.03, "C173": -0.02, "C175": -0.09, "C176": -0.08, "C178": -0.16}, "gap_eV": {"r²SCAN+rVV10": 1.87, "HSE06-D3(BJ)": 2.85}, "dipole_e_Å": 1.42}, {"state": "the path's end", "is": "a minimum", "energy_eV": 1.19, "lengths_Å": {"H135–C172": 1.09, "Ru155–O114": 2.12, "O114–H135": 4.96, "Ru155–C172": 4.85, "Ru155–C173": 4.13, "Ru155–C175": 2.99, "Ru155–C176": 2.26, "Ru155–C178": 2.2}, "bonded_neighbours_Å": {"O114": "Al110 1.81, Al100 2.00, Ru155 2.12", "H135": "C172 1.09", "Ru155": "C162 2.12, C161 2.13, C160 2.18, C178 2.20, C157 2.21, C156 2.23, C176 2.26, O114 2.12", "C172": "H135 1.09, H179 1.09, H180 1.10, C173 1.49", "C173": "C175 1.34, C172 1.49, C174 1.50", "C175": "H184 1.09, C173 1.34, C176 1.48", "C176": "C178 1.40, C175 1.48, C177 1.51, Ru155 2.26", "C178": "H188 1.08, H189 1.09, C176 1.40, Ru155 2.20"}, "bader_charges_e": {"O114": -1.47, "H135": 0.0, "Ru155": 0.88, "C172": 0.01, "C173": -0.02, "C175": -0.05, "C176": -0.07, "C178": -0.19}, "gap_eV": {"r²SCAN+rVV10": 1.55, "HSE06-D3(BJ)": 2.75}, "dipole_e_Å": 1.17}, {"state": "the surface after the step", "is": "a minimum", "lengths_Å": {"Ru155–O114": 2.08}, "bonded_neighbours_Å": {"O114": "Al110 1.77, Al100 1.88, Ru155 2.08", "Ru155": "O114 2.08, O129 2.22, O122 2.34, C156 2.09, C157 2.10, C160 2.11, C162 2.11, C161 2.12"}, "bader_charges_e": {"O114": -1.52, "Ru155": 0.91}, "gap_eV": {"r²SCAN+rVV10": 2.78, "HSE06-D3(BJ)": 3.85}, "band_edges_from_the_vacuum_eV": {"r²SCAN+rVV10": {"highest_filled": -4.01, "lowest_empty": -1.23}, "HSE06-D3(BJ)": {"highest_filled": -4.73, "lowest_empty": -0.88}}, "dipole_e_Å": 0.65, "other_bonds_since_the_reactants": "O122–Ru155 and O129–Ru155 formed"}, {"state": "the leaving gas", "is": "a molecule of C₇H₁₂", "lengths_Å": {"H135–C172": 1.09}, "bonded_neighbours_Å": {"H135": "C172 1.09", "C172": "H179 1.09, H135 1.09, H180 1.09, C173 1.50", "C173": "C175 1.34, C174 1.50, C172 1.50", "C175": "H184 1.09, C173 1.34, C176 1.46", "C176": "C178 1.34, C175 1.46, C177 1.50", "C178": "H189 1.08, H188 1.08, C176 1.34"}, "bader_charges_e": {"H135": -0.01, "C172": 0.04, "C173": -0.01, "C175": -0.04, "C176": -0.01, "C178": -0.05}, "homo_lumo_gap_eV": {"r²SCAN+rVV10": 4.33, "HSE06-D3(BJ)": 5.13}}]}, "structures": {"about": "Positions in Å of the reacting groups and the atoms that hold them, with the vacuum along +z. The slab is periodic in its plane, so two bonded atoms may be printed a cell apart. The minima and saddles are r²SCAN+rVV10's.", "the path's start": "Al100 1.79 5.19 11.39; Al110 2.68 7.79 11.72; O114 1.55 6.67 12.61; H135 1.95 6.43 13.45; Ru155 3.41 7.02 16.57; C156 4.42 5.29 15.69; C157 3.24 4.81 16.35; C158 2.15 4.03 15.69; C159 2.27 2.53 15.95; C160 3.36 5.10 17.74; C161 4.61 5.77 17.96; C162 5.26 5.89 16.70; H163 4.64 5.20 14.64; H164 1.17 4.38 16.05; H165 2.21 4.21 14.62; H166 3.25 2.16 15.61; H167 1.49 1.98 15.42; H168 2.20 2.30 17.02; H169 2.63 4.87 18.49; H170 4.98 6.12 18.90; H171 6.23 6.34 16.52; C172 1.57 7.69 15.59; C173 1.56 8.07 16.96; C174 0.47 7.57 17.87; C175 2.63 8.81 17.55; C176 3.89 9.08 16.94; C177 5.02 9.54 17.83; C178 4.13 8.80 15.56; H179 0.82 6.96 15.32; H180 1.79 8.39 14.79; H181 0.10 6.61 17.53; H182 -0.37 8.27 17.87; H183 0.81 7.46 18.90; H184 2.57 8.96 18.62; H185 4.87 9.25 18.87; H186 5.11 10.63 17.79; H187 5.97 9.13 17.48; H188 3.46 9.16 14.79; H189 5.18 8.82 15.29", "the saddle": "Al100 1.79 5.20 11.51; Al110 2.59 7.72 11.87; O114 1.63 6.62 12.91; H135 -1.37 8.15 15.23; Ru155 2.24 6.62 15.33; C156 4.17 5.52 15.04; C157 3.30 4.72 15.82; C158 2.82 3.34 15.54; C159 3.84 2.27 15.92; C160 3.00 5.50 16.99; C161 3.68 6.75 16.91; C162 4.39 6.78 15.68; H163 4.60 5.26 14.09; H164 1.89 3.17 16.09; H165 2.57 3.28 14.48; H166 4.79 2.42 15.41; H167 3.48 1.27 15.65; H168 4.04 2.27 16.99; H169 2.39 5.15 17.81; H170 3.68 7.52 17.66; H171 5.07 7.55 15.35; C172 -1.65 7.10 15.32; C173 -0.66 6.31 16.10; C174 -1.05 4.89 16.36; C175 0.40 6.86 16.77; C176 1.09 8.11 16.50; C177 1.60 8.90 17.67; C178 1.26 8.59 15.20; H179 -1.77 6.66 14.33; H180 -2.61 7.04 15.85; H181 -1.08 4.34 15.41; H182 -2.05 4.82 16.79; H183 -0.34 4.38 17.02; H184 0.72 6.35 17.67; H185 1.84 8.27 18.53; H186 0.80 9.58 17.99; H187 2.46 9.51 17.41; H188 0.66 8.27 14.36; H189 1.86 9.47 15.05", "the path's end": "Al100 1.80 5.20 11.51; Al110 2.62 7.74 11.82; O114 1.62 6.65 12.87; H135 -2.52 6.17 15.55; Ru155 1.93 6.59 14.97; C156 4.11 6.14 15.06; C157 3.40 5.20 15.85; C158 3.43 3.72 15.68; C159 4.82 3.15 16.02; C160 2.73 5.93 16.88; C161 2.95 7.32 16.69; C162 3.79 7.45 15.53; H163 4.74 5.90 14.22; H164 2.67 3.26 16.31; H165 3.18 3.51 14.64; H166 5.59 3.64 15.42; H167 4.86 2.08 15.81; H168 5.07 3.31 17.07; H169 2.15 5.47 17.66; H170 2.60 8.13 17.31; H171 4.12 8.40 15.14; C172 -2.65 5.09 15.56; C173 -1.40 4.38 15.98; C174 -1.56 2.89 16.15; C175 -0.23 4.97 16.26; C176 0.08 6.42 16.24; C177 0.04 7.07 17.61; C178 -0.17 7.22 15.13; H179 -2.94 4.76 14.56; H180 -3.47 4.83 16.23; H181 -1.95 2.43 15.24; H182 -2.29 2.67 16.94; H183 -0.62 2.41 16.39; H184 0.56 4.32 16.64; H185 0.61 6.55 18.37; H186 -1.01 7.05 17.94; H187 0.36 8.11 17.57; H188 -0.68 6.82 14.27; H189 -0.24 8.30 15.30"}, "notes_on_the_results": {"doubts": ["O114–H135 parted between the path's start and intermediate 1, where no saddle was located, so the saddles given are those of other parts of the step.", "Intermediate 1 lies 2.73 eV above the path's start. No path up to it was converged, so a higher saddle may lie there.", "What leaves is still bonded at the path's end (Ru155–C176), yet its leaving costs little or nothing. The surface's rearrangement afterwards probably hides that cost, so the desorption energy and the largest rise may be far too low.", "Another proposed path, which might be lower, came to nothing in DFT. The path has a hump, at which no saddle was found."]}, "run_times": ["search for the step's paths with the learned potential PET-MAD and D3(BJ) (189 atoms): 12,578 s on 16 vCPUs (AMD EPYC).", "first guesses at the step's saddles with the learned potential PET-MAD and D3(BJ), 2 runs (189 atoms): 688 to 713 s each on 16 vCPUs (Intel Xeon).", "searches for saddles and their ends with a learned potential, and not DFT, 3 runs (189 atoms): 32 to 601 s each on one shared H100.", "turning groups about their bonds, with no energies: 3 s on 4 vCPUs (AMD EPYC).", "relaxations with a learned potential, and not DFT, 2 runs (170 to 189 atoms): 42 to 62 s each on one shared H100.", "checks of the proposed structures with the learned potential PET-MAD and D3(BJ), 2 runs (189 atoms): 152 to 785 s each on 8 vCPUs (AMD EPYC).", "r²SCAN+rVV10 relaxation in our DFT code, with the learned potential PET-MAD choosing the steps, 10 runs (154 to 189 atoms): 34 to 328 s each on 16 vCPUs (AMD EPYC).", "r²SCAN+rVV10 single point in our DFT code, with a search for lower electronic states, 14 runs (154 to 189 atoms): 51 to 401 s each on 16 vCPUs (AMD EPYC, Intel Xeon).", "r²SCAN+rVV10 relaxation of a molecule in our DFT code, with the learned potential PET-MAD choosing the steps (35 atoms): 99 s on 16 vCPUs (Intel Xeon).", "r²SCAN+rVV10 single point of a molecule in our DFT code, with a search for lower electronic states (35 atoms): 72 s on 16 vCPUs (AMD EPYC).", "r²SCAN+rVV10 search for saddles and their ends in our DFT code, with the learned potential PET-MAD choosing the steps (189 atoms): 6,772 s on 16 vCPUs (AMD EPYC).", "search for the lowest product with the learned potential PET-MAD and D3(BJ) (189 atoms): 1,043 s on 16 vCPUs (AMD EPYC).", "r²SCAN+rVV10 relaxation of a molecule in our DFT code, with the learned potential PET-MAD choosing the steps, 2 runs (19 atoms): 67 to 72 s each on 8 vCPUs (AMD EPYC).", "r²SCAN+rVV10 single point of a molecule in our DFT code, with a search for lower electronic states, 2 runs (19 atoms): 105 to 107 s each on 8 vCPUs (AMD EPYC).", "rev-vdW-DF2 single point in our DFT code, with a search for lower electronic states, 2 runs (154 to 170 atoms): 34 to 92 s each on 16 vCPUs (AMD EPYC).", "RPBE single point in our DFT code, with a search for lower electronic states, 2 runs (154 to 170 atoms): 23 to 40 s each on 16 vCPUs (AMD EPYC).", "HSE06-D3(BJ) single point in our DFT code, with a search for lower electronic states, 2 runs (154 to 170 atoms): 14 to 17 s each on one H200.", "ωB97M-V single point in our DFT code, with a search for lower electronic states, 2 runs (154 to 170 atoms): 31 to 57 s each on one H200.", "rev-vdW-DF2 single point of a molecule in our DFT code, with a search for lower electronic states (35 atoms): 35 s on 16 vCPUs (AMD EPYC).", "RPBE single point of a molecule in our DFT code, with a search for lower electronic states (35 atoms): 14 s on 16 vCPUs (AMD EPYC).", "HSE06-D3(BJ) single point of a molecule in our DFT code, with a search for lower electronic states (35 atoms): 14 s on one H200.", "ωB97M-V single point of a molecule in our DFT code, with a search for lower electronic states (35 atoms): 23 s on one H200.", "rev-vdW-DF2 single point of a molecule in our DFT code, with a search for lower electronic states (19 atoms): 22 s on 8 vCPUs (AMD EPYC).", "RPBE single point of a molecule in our DFT code, with a search for lower electronic states (19 atoms): 12 s on 8 vCPUs (AMD EPYC).", "HSE06-D3(BJ) single point of a molecule in our DFT code, with a search for lower electronic states (19 atoms): 31 s on 8 vCPUs (AMD EPYC).", "ωB97M-V single point of a molecule in our DFT code, with a search for lower electronic states (19 atoms): 238 s on 8 vCPUs (Intel Xeon).", "rev-vdW-DF2 single points on 4 structures in our DFT code, with a search for lower electronic states (189 atoms): 318 s on 16 vCPUs (AMD EPYC).", "RPBE single points on 4 structures in our DFT code, with a search for lower electronic states (189 atoms): 279 s on 16 vCPUs (AMD EPYC).", "HSE06-D3(BJ) single points on 4 structures in our DFT code, with a search for lower electronic states (189 atoms): 64 s on one H200.", "ωB97M-V single points on 4 structures in our DFT code, with a search for lower electronic states (189 atoms): 152 s on one H200.", "r²SCAN+rVV10 force constants by finite differences in our DFT code, 6 runs (35 to 189 atoms): 271 to 1,994 s each on 16 vCPUs (AMD EPYC, Intel Xeon).", "r²SCAN+rVV10 force constants by finite differences in our DFT code (19 atoms): 286 s on 8 vCPUs (AMD EPYC)."]}